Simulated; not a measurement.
{"formula": "PrN", "space_group": "Fm-3m", "property": "Seebeck coefficient against doping and temperature", "of": {"carriers": "electrons"}, "method": {"name": "Boltzmann equation at a constant relaxation time, on r²SCAN's bands with spin–orbit coupling", "program": "VASP 6.6.1 and BoltzTraP2 26.3.1", "known_error": "In our tests on six undoped semimetals at 300 K, it had the wrong sign in four, and missed the measured coefficients by 9 to 177 μV/K. In later tests with our DFT code on ScAs and WSi₂, whose bands overlap by over 1 eV, it had the right signs, and missed their small coefficients by up to 7 μV/K. In our tests on 18 doped crystals with gaps under 1 eV in r²SCAN, it missed 76 measured coefficients by 24 μV/K in the median, and nine in ten by under 100."}, "notes": ["The bands are VASP's, with its own PAW files, since our DFT code can't give spin–orbit coupling with the PAW files that we made to hold 4f in the core. So their gap without the coupling can differ from the ground state's.", "BoltzTraP2 interpolated the bands from 209 k-points that symmetry leaves distinct, and misses further points near the edges by about 1 meV.", "The undoped values hang on the gap, and the coefficient above all on the assumption that electrons and holes have the same relaxation time.", "Each mass is that of one parabolic band with as many electrons and the same conductivity or Seebeck coefficient. Those are of the electrons alone, and count the undoped crystal's own among them.", "While one sign of carrier conducts, the coefficient depends on how the relaxation time changes with energy, and not on its length. The second set of values has scattering in proportion to the density of states, which in doped crystals missed measurements by more, nearly always falling short, and sometimes had the wrong sign.", "Doping only moves the Fermi level in the static crystal's bands, which is crude at 10²¹ per cm³. Phonon drag and polarons are left out, and whether the crystal can be so doped or so heated isn't calculated.", "The remaining notes are on the crystal's structure and ground state.", "Pr is calculated as trivalent, with its 4f electrons held in the core, so their moment and levels are left out. Its PAW file is pslibrary's, regenerated with an added f projector that was set by agreement with VASP."], "caution": "Some of these results are doubtful; see the notes after them.", "values": {"net_doping_per_cm3": [1e+18, 1e+19, 1e+20, 1e+21], "seebeck_coefficient_microvolt_per_K": {"300 K": [-104, -140, -59, null], "600 K": [-47, -77, -107, null], "900 K": [-27, -40, -105, null]}, "seebeck_coefficient_with_scattering_by_density_of_states_microvolt_per_K": {"300 K": [-123, -78, -16, null], "600 K": [-95, -90, -43, null], "900 K": [-86, -84, -64, null]}, "conductivity_over_relaxation_time_1e18_per_ohm_m_s": {"300 K": [1.2, 2.8, 16, null], "600 K": [5.3, 5.7, 15, null], "900 K": [12, 12, 17, null]}, "undoped_seebeck_coefficient_microvolt_per_K": {"300 K": -76, "600 K": -43, "900 K": -26}, "undoped_seebeck_coefficient_with_scattering_by_density_of_states_microvolt_per_K": {"300 K": -124, "600 K": -96, "900 K": -86}, "undoped_conductivity_over_relaxation_time_1e18_per_ohm_m_s": {"300 K": 1.1, "600 K": 5.2, "900 K": 12}, "undoped_carriers_of_each_sign_per_cm3": {"300 K": 2.8e+18, "600 K": 2e+19, "900 K": 5.8e+19}, "fermi_level_above_the_conduction_band_bottom_eV": {"300 K": [0.0, 0.04, 0.18, null], "600 K": [0.03, 0.04, 0.16, null], "900 K": [0.07, 0.07, 0.15, null]}, "conductivity_mass_in_electron_masses": {"300 K": [0.096, 0.11, 0.18, null], "600 K": [0.15, 0.15, 0.19, null], "900 K": [0.19, 0.2, 0.21, null]}, "seebeck_mass_in_electron_masses": {"300 K": [0.28, 0.3, 0.43, null], "600 K": [0.38, 0.38, 0.45, null], "900 K": [0.46, 0.46, 0.5, null]}, "highest_power_factor_over_relaxation_time_1e10_W_per_m_K2_s": {"300 K": 6.2, "600 K": 18, "900 K": 34}, "doping_at_that_power_factor_per_cm3": {"300 K": 3e+19, "600 K": 2e+20, "900 K": 5e+20}, "seebeck_coefficient_at_that_power_factor_microvolt_per_K": {"300 K": -104, "600 K": -90, "900 K": -85}, "with_a_coefficient_of_at_least_100_microvolt_per_K": {"highest_power_factor_over_relaxation_time_1e10_W_per_m_K2_s": {"600 K": 18, "900 K": 33}, "doping_at_that_power_factor_per_cm3": {"600 K": 1e+20, "900 K": 3e+20}, "seebeck_coefficient_at_that_power_factor_microvolt_per_K": {"600 K": -101, "900 K": -101}}, "gap_of_these_bands_eV": 0.05}, "structure": {"cell": {"a": 5.216}, "sites": [["Pr", "4a", 0, 0, 0], ["N", "4b", 0.5, 0.5, 0.5]], "relaxed_in": "r²SCAN", "starting_structure": "a measured one from the Crystallography Open Database"}, "ground_state": {"method": "r²SCAN", "program": "our DFT code", "energy_above_hull_meV_per_atom": 0, "magnetic_order_without_4f_moments": "none"}, "notes_on_the_results": {"notes": ["The undoped crystal's own electrons and holes change the coefficient by 10 μV/K or more up to 10¹⁹ per cm³ at 300 K, up to 10¹⁹ at 600 K and up to 10²⁰ at 900 K, and the second set's often at heavier doping and lower temperature too. Those values hang on the gap, and on giving electrons and holes the same relaxation time. r²SCAN usually makes a gap too narrow. In our DFT code and without spin–orbit coupling, HSE06 gives these bands a gap of 0.54 eV.", "The bands have a gap of 0.05 eV, against a gap of 0.14 eV without spin–orbit coupling. A narrow gap or an overlap can change much with the method, and these results with it. The 4f electrons of Pr are held in the core. That leaves out their moments, which would scatter the carriers, and their levels, which may lie in the gap and trap them.", "Within 0.3 eV of their bottom, the conduction bands have minima at X (3 valleys). Valleys with a barrier of under 15 meV between them count as one.", "A null Seebeck coefficient at one doping is where the Fermi level would lie over 0.5 eV beyond the gap, which wasn't calculated.", "The highest power factor is sought among the dopings of 10¹⁷ to 10²¹ per cm³ that give the coefficient the carriers' own sign, and leave the Fermi level within 0.5 eV of the gap. At 600 and 900 K its coefficient is under 100 μV/K in size, so the carriers' own conduction of heat would leave a poor thermoelectric.", "The remaining notes are on the crystal's structure and ground state.", "In r²SCAN, a gap as narrow as this crystal's is often half the real one, or less."]}, "run_times": {"this_property": ["VASP, r²SCAN single point, 2 runs (2 atoms): 10 s (5×5×5 k-mesh, light settings) and 21 s (8×8×8 k-mesh) on 4 vCPUs (AMD EPYC).", "VASP, r²SCAN single point with band energies (2 atoms, 8×8×8 k-mesh, bands at 169 k-points): 94 s on 4 vCPUs (AMD EPYC).", "VASP, r²SCAN+SOC single point with band energies, 4 runs (2 atoms, 8×8×8 k-mesh): from 84 s (bands at 44 k-points) to 2.1 min (bands at 74 k-points) on 4 vCPUs (AMD EPYC), summing to 7.5 min.", "BoltzTraP2, band interpolation and Boltzmann transport (2 atoms, 4 bands, 209 irreducible k-points): 23 s on 4 vCPUs (Intel Xeon).", "BoltzTraP2, band interpolation and search for valleys (2 atoms, 4 bands, 209 irreducible k-points): 36 s on 4 vCPUs (Intel Xeon).", "Together these used 42 vCPU-minutes."]}}